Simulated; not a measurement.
{"formula": "Mg2SiSe4", "space_group": "I-42m", "property": "band gap", "method": {"name": "HSE06, without phonons or spin–orbit coupling, but for the values that name the coupling", "program": "dft", "known_error": "In our tests on 150 semiconductors to which it gave 1 to 4 eV, HSE06 missed the measured gap by 0.3 eV on average, and was up to about 1 eV too narrow in ionic ones."}, "notes": ["Coordinates of k are in the reciprocal axes of the conventional cell."], "caution": "The crystal's structure or ground state is in some doubt; see the notes after the results.", "values": {"band_gap_eV": 3.77, "gap_type": "indirect", "valence_top_at": "zone-boundary point k = (0.5, 0.5, 0)", "conduction_bottom_at": "Γ", "least_direct_gap_eV": 3.96, "least_direct_gap_at": "Γ", "band_gap_with_spin_orbit_eV": 3.74}, "structure": {"cell": {"a": 6.131, "c": 9.887}, "sites": [["Mg", "4d", 0, 0.5, 0.25], ["Si", "2a", 0, 0, 0], ["Se", "8i", 0.2298, 0.2298, 0.1111]], "relaxed_in": "r²SCAN+rVV10", "starting_structure": "a calculated one from the Alexandria database"}, "ground_state": {"method": "r²SCAN+rVV10", "program": "dft", "energy_above_hull_meV_per_atom": 53, "band_gap_eV": 3.25, "magnetic_order": "none"}, "notes_on_the_results": {"notes": ["The gap with spin–orbit coupling is HSE06's, less the 0.03 eV that the coupling takes from the gap in r²SCAN on this structure.", "The remaining notes are on the crystal's structure and ground state.", "The crystal lies 53 meV per atom above another structure of this formula, one from the Materials Project in space group Pnma."]}, "run_times": {"this_property": ["HSE06 single point with band energies (7 atoms, 3×3×3 k-mesh, bands at 7 k-points): 18 s on 16 vCPUs (AMD EPYC).", "r²SCAN single point, 2 runs (7 atoms): 5 s (75 k-points) and 12 s (200 k-points) on 4 vCPUs (AMD EPYC).", "r²SCAN single point with band energies, 3 runs (7 atoms, 75 k-points): from 8 s (bands at 6 k-points) to 13 s (bands at 60 k-points) on 4 vCPUs (AMD EPYC), summing to 33 s.", "r²SCAN+SOC single point with band energies (7 atoms, 75 k-points, with a search for the band edges over many further k-points): 19 s on 16 vCPUs (AMD EPYC).", "Together these used 13 vCPU-minutes.", "Of these, the runs added for a study of the band edges with spin–orbit coupling (methods run: r²SCAN, r²SCAN+SOC) used 8.4 vCPU-minutes.", "A calculation may also rest on runs that weren't added for it."]}}